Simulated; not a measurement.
{"material": "amorphous Si₈₁Al₁₂Y₇ oxynitride with 66% N", "nominal_atomic_percent": {"Al": 4.93, "N": 38.87, "O": 20.02, "Si": 33.3, "Y": 2.88}, "how_its_cells_were_made": "The learned potential PET-MAD-S 1.6 cooled 6 melts of about 101 atoms (starting temperature 3700 to 4100 K) at 82 to 90 K/ps, with its pressure corrected to DFT's, to 45% of their starting temperature, and then to 300 K in a few ps. VASP, in r²SCAN+rVV10 without spin, then relaxed each glass's atoms and volume at 0 K. Springs kept the hot anions from pairing. So fast a quench leaves more disorder than a real glass has, and the composition may really crystallise or unmix.", "cell": "Number 2 of 6. One cell's values scatter about the glass's.", "atoms_in_the_cell": {"Al": 5, "N": 38, "O": 21, "Si": 33, "Y": 3}, "structure": {"method": "A learned potential's quench, last relaxed in r²SCAN+rVV10 by our DFT code.", "cubic_cell_side_angstrom": 10.683, "positions_angstrom": {"Al": [[0.93, 8.94, 3.88], [9.16, 3.61, 1.46], [7.41, 9.71, 0.92], [1.58, 7.38, 1.73], [3.87, 6.58, 6.77]], "N": [[6.27, 1.28, 3.87], [2.45, 8.43, 2.99], [1.37, 9.0, 0.6], [2.42, 1.99, 2.26], [5.94, 3.27, 6.36], [3.64, 3.34, 8.01], [8.37, 3.12, 7.74], [6.15, 4.01, 9.05], [7.55, 9.54, 2.69], [10.48, 2.28, 1.3], [6.28, 4.13, 3.81], [1.23, 4.16, 6.24], [8.67, 7.46, 4.5], [4.08, 2.27, 10.57], [7.72, 5.31, 5.61], [4.71, 8.15, 6.39], [4.21, 4.24, 2.04], [3.99, 10.61, 5.01], [10.1, 1.15, 6.62], [8.35, 2.77, 5.01], [5.18, 6.65, 8.32], [0.15, 5.65, 4.55], [1.92, 5.78, 1.12], [6.47, 6.87, 3.12], [9.23, 9.69, 0.46], [3.93, 4.99, 10.17], [8.34, 0.24, 8.65], [1.53, 3.63, 10.06], [8.93, 8.04, 9.13], [1.67, 0.89, 10.5], [10.48, 7.78, 2.43], [4.0, 2.82, 4.47], [9.98, 6.5, 6.91], [6.62, 9.4, 4.93], [8.7, 5.31, 2.75], [0.73, 10.5, 2.6], [0.34, 6.41, 9.6], [0.19, 2.39, 4.09]], "O": [[4.32, 5.35, 5.58], [6.34, 5.69, 0.35], [5.81, 1.38, 8.3], [3.6, 10.54, 1.36], [4.32, 6.93, 1.32], [2.0, 4.27, 3.55], [2.24, 1.6, 6.51], [6.8, 8.05, 0.68], [7.79, 2.65, 2.21], [8.49, 5.55, 9.05], [8.11, 3.47, 10.61], [8.9, 0.42, 4.25], [2.11, 6.64, 6.71], [7.42, 7.64, 6.95], [6.09, 9.4, 8.41], [0.65, 9.03, 5.5], [6.52, 0.17, 10.62], [10.23, 2.05, 9.21], [0.16, 10.0, 8.93], [2.61, 9.69, 8.67], [10.14, 4.9, 0.72]], "Si": [[9.26, 1.6, 7.99], [5.39, 5.51, 9.51], [7.37, 10.63, 3.95], [6.64, 0.14, 8.98], [10.5, 9.38, 1.48], [1.58, 9.98, 9.81], [5.01, 9.38, 5.38], [7.24, 2.72, 3.71], [9.63, 1.64, 5.11], [9.29, 9.63, 9.37], [0.77, 5.91, 6.2], [5.08, 4.06, 5.08], [2.34, 9.72, 1.95], [0.86, 5.18, 10.6], [0.56, 2.21, 10.44], [7.3, 8.24, 3.77], [4.7, 1.3, 4.51], [5.93, 6.94, 1.46], [8.47, 6.77, 6.09], [7.66, 3.68, 6.26], [5.36, 2.91, 7.92], [3.22, 3.49, 9.73], [9.75, 6.49, 3.5], [7.91, 4.03, 9.11], [3.18, 3.34, 2.99], [7.34, 5.47, 3.85], [0.72, 1.65, 2.58], [3.05, 1.32, 0.77], [9.78, 6.71, 8.57], [2.37, 3.09, 6.89], [3.55, 5.46, 1.09], [0.77, 3.99, 4.54], [5.96, 7.98, 7.6]], "Y": [[5.92, 3.24, 0.78], [1.36, 10.38, 6.92], [8.86, 6.76, 0.39]]}}, "density": {"method": "The volume that VASP's r²SCAN+rVV10 gave after the learned potential's quench.", "known_error": "It was 4% from the measured density (root mean square) in 45 oxide glasses and dense films.", "g_per_cm3": 2.99}, "thermal_conductivity": {"method": "Calculated by the harmonic theory of Allen and Feldman, in r²SCAN+rVV10 without spin, by our plane-wave PAW DFT code. That relaxed the cell's atoms again at its volume, to 0.003 eV/Å, and found its force constants by perturbation theory, at 500 eV and Γ. They were interpolated to 4×4×4 wavevectors, with the long-ranged forces of the Born charges. A mode's diffusivity sums its couplings to the others by the heat flux, and we gave that sum's delta function a Gaussian's standard deviation of 1.6 meV, which is four spacings of the lower half of the modes. The modes have Bose–Einstein statistics, and the structure is frozen at every temperature. Anharmonicity, the long free paths of sound waves, any electrons' heat and a film's interfaces are left out.", "known_error": "It usually reads low, and it failed its check on films. For about 55 bulk oxide glasses at room temperature, it gave a median 0.8 of the measured value, and 0.65 to 1.1 for eight in ten. About a quarter of those were measured as diffusivities, which we multiplied by our own heat capacities. For 19 oxide and nitride films the median was 0.8 too, but that range was 0.5 to 1.6, and it predicted the changes between one laboratory's films no better than assuming none. In–Zn and In–Ga–Zn oxides read 0.45 to 0.75, and no oxide of Hf or Zr could be checked. Other temperatures are nearly unchecked, and the cold values can be much lower still, as Si₃N₄'s was at 100 K.", "at_300_k_w_per_m_k": 1.06, "along_x_y_and_z_at_300_k_w_per_m_k": [0.945, 1.19, 1.06], "by_temperature_w_per_m_k": {"100 K": 0.412, "150 K": 0.65, "200 K": 0.83, "250 K": 0.963, "300 K": 1.06, "400 K": 1.2, "500 K": 1.28, "600 K": 1.33}}, "dielectric_response": {"method": "Perturbation theory in r²SCAN+rVV10 by our DFT code, on a shifted 2×2×2 mesh, with the ions' part from the harmonic modes at Γ. One soft mode can dominate that part in a cell.", "known_error": "These weren't themselves checked against measurements. In 356 oxide cells both constants were a median 2% above those of a method in VASP, whose static constant erred by about 25% against measured oxides. That one was 1.6 to 1.8 times too high for five of nine films with much La or Zr, and only 0.4 to 0.6 of the four highest measured constants, those of Nb₂O₅, SrTa₂O₆, LaLuO₃ and a bismuth borate.", "electronic_dielectric_constant": 3.5, "static_dielectric_constant": 7.9, "mean_born_charges_e": {"Al": 2.78, "N": -2.3, "O": -1.95, "Si": 3.14, "Y": 3.64}}, "run_times": ["r²SCAN+rVV10 relaxation, perturbation theory with a field and Allen–Feldman sums in our DFT code (100 atoms): 392 s on 16 vCPUs (AMD EPYC)."]}